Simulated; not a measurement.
{"material": "amorphous Si₈₁K₁₃Ti₆ oxide", "nominal_atomic_percent": {"K": 4.63, "O": 64.35, "Si": 28.88, "Ti": 2.14}, "how_its_cells_were_made": "The learned potential PET-MAD-S 1.6 cooled 6 melts of about 100 atoms (starting temperature 4100 to 4500 K) at 90 to 98 K/ps, with its pressure corrected to DFT's, to 45% of their starting temperature, and then to 300 K in a few ps. VASP, in r²SCAN+rVV10 without spin, then relaxed each glass's atoms and volume at 0 K. Springs kept the hot anions from pairing. So fast a quench leaves more disorder than a real glass has, and the composition may really crystallise or unmix.", "cell": "Number 6 of 6. One cell's values scatter about the glass's.", "atoms_in_the_cell": {"K": 6, "O": 65, "Si": 29, "Ti": 2}, "structure": {"method": "A learned potential's quench, last relaxed in r²SCAN+rVV10 by our DFT code.", "cubic_cell_side_angstrom": 11.499, "positions_angstrom": {"K": [[10.17, 6.53, 1.54], [6.23, 3.67, 4.47], [2.7, 8.44, 7.55], [3.48, 0.27, 8.17], [9.74, 9.11, 9.21], [7.16, 11.3, 2.53]], "O": [[0.56, 2.02, 11.43], [10.54, 5.58, 4.58], [4.37, 10.53, 3.27], [10.87, 8.9, 0.55], [6.17, 8.69, 3.23], [6.94, 5.78, 6.25], [3.7, 10.44, 11.29], [4.07, 8.52, 1.54], [5.82, 8.76, 11.2], [5.73, 8.24, 6.12], [10.15, 6.5, 10.11], [7.58, 0.44, 5.66], [2.68, 6.0, 0.54], [6.66, 5.44, 10.14], [1.4, 6.5, 9.76], [3.8, 2.55, 3.44], [5.26, 10.8, 6.15], [5.54, 0.71, 0.13], [8.09, 9.58, 0.67], [1.92, 3.83, 1.9], [3.24, 5.13, 3.66], [2.63, 0.44, 4.36], [8.45, 5.71, 8.49], [7.65, 2.63, 7.93], [1.4, 3.22, 4.27], [9.73, 10.26, 2.97], [3.75, 7.85, 3.94], [0.31, 1.0, 5.2], [9.21, 7.01, 6.31], [4.96, 9.55, 8.39], [8.73, 4.86, 11.31], [0.07, 1.61, 2.56], [0.24, 4.04, 6.6], [10.36, 3.0, 4.49], [5.42, 4.15, 8.11], [5.45, 1.02, 4.18], [9.74, 2.85, 1.17], [1.39, 2.39, 8.81], [5.52, 1.9, 6.68], [3.55, 0.8, 1.77], [7.27, 2.62, 0.04], [10.26, 0.31, 0.6], [7.74, 0.61, 9.89], [2.98, 1.25, 10.67], [10.52, 8.11, 4.22], [9.26, 11.46, 7.78], [11.4, 4.46, 9.09], [8.02, 7.52, 10.51], [4.43, 6.03, 5.73], [5.57, 1.96, 9.41], [10.47, 2.21, 7.81], [7.23, 7.17, 1.43], [0.28, 5.07, 0.15], [5.42, 6.71, 8.15], [7.47, 9.76, 7.15], [9.5, 2.61, 10.12], [3.35, 8.05, 10.51], [3.97, 5.58, 9.83], [0.57, 10.15, 4.32], [1.82, 10.67, 6.61], [5.71, 6.13, 3.42], [9.09, 4.38, 6.3], [8.24, 6.89, 3.8], [2.37, 3.75, 10.83], [9.59, 10.15, 5.55]], "Si": [[0.19, 2.14, 4.09], [0.15, 3.24, 8.06], [5.83, 9.57, 7.11], [0.01, 5.67, 10.12], [8.5, 10.85, 6.52], [10.92, 1.7, 1.06], [6.58, 1.44, 10.61], [4.22, 6.31, 4.14], [8.35, 5.95, 10.11], [7.27, 8.28, 0.2], [1.81, 4.63, 0.56], [4.26, 8.96, 11.49], [10.51, 4.22, 5.53], [5.65, 6.71, 6.57], [6.86, 7.23, 3.0], [4.53, 8.98, 3.03], [8.42, 5.71, 6.92], [2.65, 3.64, 3.34], [5.95, 0.65, 5.67], [10.51, 9.75, 4.28], [1.41, 11.26, 5.23], [3.92, 0.47, 0.26], [6.05, 2.67, 8.03], [5.42, 5.43, 9.15], [1.77, 2.31, 10.41], [9.61, 6.92, 4.74], [8.78, 3.24, 11.4], [2.87, 6.53, 10.51], [3.9, 0.75, 3.41]], "Ti": [[9.85, 10.09, 1.12], [8.96, 1.58, 8.68]]}}, "density": {"method": "The volume that VASP's r²SCAN+rVV10 gave after the learned potential's quench.", "known_error": "It was 4% from the measured density (root mean square) in 45 oxide glasses and dense films.", "g_per_cm3": 2.39}, "thermal_conductivity": {"method": "Calculated by the harmonic theory of Allen and Feldman, in r²SCAN+rVV10 without spin, by our plane-wave PAW DFT code. That relaxed the cell's atoms again at its volume, to 0.003 eV/Å, and found its force constants by perturbation theory, at 500 eV and Γ. They were interpolated to 4×4×4 wavevectors, with the long-ranged forces of the Born charges. A mode's diffusivity sums its couplings to the others by the heat flux, and we gave that sum's delta function a Gaussian's standard deviation of 1.4 meV, which is four spacings of the lower half of the modes. The modes have Bose–Einstein statistics, and the structure is frozen at every temperature. Anharmonicity, the long free paths of sound waves, any electrons' heat and a film's interfaces are left out.", "known_error": "It usually reads low, and it failed its check on films. For about 55 bulk oxide glasses at room temperature, it gave a median 0.8 of the measured value, and 0.65 to 1.1 for eight in ten. About a quarter of those were measured as diffusivities, which we multiplied by our own heat capacities. For 19 oxide and nitride films the median was 0.8 too, but that range was 0.5 to 1.6, and it predicted the changes between one laboratory's films no better than assuming none. In–Zn and In–Ga–Zn oxides read 0.45 to 0.75, and no oxide of Hf or Zr could be checked. Other temperatures are nearly unchecked, and the cold values can be much lower still, as Si₃N₄'s was at 100 K.", "at_300_k_w_per_m_k": 0.806, "along_x_y_and_z_at_300_k_w_per_m_k": [0.792, 0.897, 0.729], "by_temperature_w_per_m_k": {"100 K": 0.42, "150 K": 0.57, "200 K": 0.674, "250 K": 0.749, "300 K": 0.806, "400 K": 0.884, "500 K": 0.933, "600 K": 0.965}}, "dielectric_response": {"method": "Perturbation theory in r²SCAN+rVV10 by our DFT code, on a shifted 2×2×2 mesh, with the ions' part from the harmonic modes at Γ. One soft mode can dominate that part in a cell.", "known_error": "These weren't themselves checked against measurements. In 356 oxide cells both constants were a median 2% above those of a method in VASP, whose static constant erred by about 25% against measured oxides. That one was 1.6 to 1.8 times too high for five of nine films with much La or Zr, and only 0.4 to 0.6 of the four highest measured constants, those of Nb₂O₅, SrTa₂O₆, LaLuO₃ and a bismuth borate.", "electronic_dielectric_constant": 2.29, "static_dielectric_constant": 5.36, "mean_born_charges_e": {"K": 1.19, "O": -1.66, "Si": 3.23, "Ti": 3.52}}, "run_times": ["r²SCAN+rVV10 relaxation, perturbation theory with a field and Allen–Feldman sums in our DFT code (102 atoms): 508 s on 16 vCPUs (AMD EPYC)."]}